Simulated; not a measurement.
{"formula": "CeThPu2N4", "space_group": "P2/m", "property": "relaxed structure and formation energy", "method": {"name": "r²SCAN", "program": "dft", "known_error": "On compounds of Pa to Cm in our tests, with or without rVV10, it missed over 50 measured formation enthalpies by 0.07 to 0.08 eV per atom and 147 volumes by 2.2% on average."}, "notes": ["A learned potential took the relaxation's first steps, and DFT finished it. No distortion of lower symmetry was looked for, except any that an order of spins or orbitals brings, so the crystal may be unstable against one.", "The values with spin–orbit coupling rest on a further run, with no atom moved and the spins started along c. All the others leave it out. With Pa to Cm we haven't tested the coupling's effect on the formation energy against measurement, and it can differ much between functionals and between programs.", "The hull is built from a list of measured and predicted phases of these elements, in the same method. Most of those were relaxed by a learned potential and then loosely by DFT, which in a few left the potential's cell as it was.", "In our tests the cohesive energies of Th to Cm missed by up to 1 eV per atom.", "The density takes Pu's mass number as 244.", "A label such as Pu1 counts that element's sites, in the structure's order.", "The formation energy is relative to fcc Ce, fcc Th, distorted δ-Pu (not its usual form, antiferromagnetic in r²SCAN, unlike the real metal) and N₂ molecules.", "Our list of phases has no other structure of this formula, so none was compared.", "r²SCAN leaves the 4f electron of trivalent Ce at the Fermi level, which can make an insulator a metal. A partly filled 4f shell has several states in r²SCAN, and a calculation can end in one that is up to 0.1 eV per atom above the lowest.", "A partly filled 5f shell has several states in r²SCAN, and a calculation can end in one that is up to 0.1 eV per atom above the lowest, with another gap and another ranking of the magnetic orders. In our tests, r²SCAN's volumes for metals with moments on plutonium ran from 6% too small to 10% too large.", "The moments on plutonium are the spins alone, without the orbital moment, which opposes the spin and is usually as large or larger. The real moments on plutonium, and their order, may be quite different, and in many such metals they vanish. With five 5f electrons plutonium's real moment is about 1 μB at most, and with six it is zero, so a larger spin here doesn't mean a larger real moment.", "Thorium and plutonium have no stable isotopes, so this crystal is radioactive.", "r²SCAN can give a metal moments that are too large, or that the real one lacks, and can choose the wrong order.", "The moment on Ce is the spin alone, without the orbital moment, which opposes the spin and is usually larger."], "caution": "Some of these results are doubtful; see the notes after them.", "values": {"formation_energy_eV_per_atom": -1.669, "energy_above_hull_meV_per_atom": 0, "cohesive_energy_eV_per_atom": 6.11, "band_gap_eV": 0.0, "states_at_fermi_level_per_eV_per_atom": 0.27, "unenhanced_sommerfeld_coefficient_mJ_per_K2_per_mol_of_atoms": 0.63, "density_g_per_cm3": 11.79, "volume_Å3_per_atom": 16.13, "magnetic_order": "antiferromagnetic", "kind_of_order_is_decided_in_this_method": true, "net_moment_μB_per_formula_unit": 0.0, "formation_energy_with_spin_orbit_eV_per_atom": -1.674, "band_gap_with_spin_orbit_eV": 0.0, "states_at_fermi_level_with_spin_orbit_per_eV_per_atom": 0.52, "dimensions_of_bonding": 3, "is_polar": false, "nearest_neighbours_Å": {"Ce–N": 2.52, "Th–N": 2.52, "Pu–N": 2.53}, "neighbours": {"Ce": "6 N (2 at 2.52 and 4 at 2.53 Å), 6 Pu at 3.57 Å, 4 Th at 3.58 Å and 2 Ce at 3.58 Å [CeN₆ octahedron]", "Th": "6 N at 2.52 Å, 6 Pu at 3.57 Å, 4 Ce at 3.58 Å and 2 Th at 3.58 Å [ThN₆ octahedron]", "Pu1": "6 N at 2.53 Å, 2 Th at 3.57 Å, 4 Ce at 3.57 Å and 6 Pu at 3.58 Å [PuN₆ octahedron]", "Pu2": "6 N at 2.53 Å, 2 Ce at 3.57 Å, 4 Th at 3.57 Å and 6 Pu at 3.58 Å [PuN₆ octahedron]", "N1": "2 Th at 2.52 Å, 1 Ce at 2.52 Å and 3 Pu at 2.53 Å", "N2": "1 Th at 2.52 Å, 3 Pu at 2.53 Å and 2 Ce at 2.53 Å"}, "lowest_mixture_of_other_formulas": [{"formula": "CePuN2", "space_group": "R-3m", "share_of_atoms": 0.5, "formation_energy_eV_per_atom": -1.648, "structure_is_by_analogy": true}, {"formula": "ThPuN2", "space_group": "R-3m", "share_of_atoms": 0.5, "formation_energy_eV_per_atom": -1.684, "structure_is_by_analogy": true}], "energy_above_that_mixture_meV_per_atom": -4}, "structure": {"cell": {"a": 6.176, "b": 3.578, "c": 6.193, "beta": 109.52}, "sites": [["Ce", "1a", 0, 0, 0], ["Th", "1f", 0, 0.5, 0.5], ["Pu", "1e", 0.5, 0.5, 0], ["Pu", "1g", 0.5, 0, 0.5], ["N", "2m", 0.2487, 0, 0.7493], ["N", "2n", 0.2498, 0.5, 0.2503]], "relaxed_in": "r²SCAN", "before_relaxation": {"source": "a calculated one from the Alexandria database", "space_group": "P2/m", "cell": {"a": 6.142, "b": 3.564, "c": 6.166, "beta": 109.53}, "sites": [["Ce", "1a", 0, 0, 0], ["Th", "1f", 0, 0.5, 0.5], ["Pu", "1e", 0.5, 0.5, 0], ["Pu", "1g", 0.5, 0, 0.5], ["N", "2m", 0.2608, 0, 0.7539], ["N", "2n", 0.2616, 0.5, 0.2542]]}}, "notes_on_the_results": {"notes": ["The states at the Fermi level are averaged over about 0.1 eV. Its bands overlap so little that this average may be what gives it most of them, so they and the Sommerfeld coefficient are only rough.", "Through its 6 N, Ce shares edges with 2 Ce, 4 Th and 6 Pu, and corners with 6 Pu. Through its 6 N, Th shares edges with 4 Ce, 2 Th and 6 Pu, and corners with 6 Pu. Through its 6 N, Pu1 shares edges with 4 Ce, 2 Th and 6 Pu, and corners with 6 Th. Through its 6 N, Pu2 shares edges with 2 Ce, 4 Th and 6 Pu, and corners with 6 Ce.", "In its magnetic order, a distortion shifts atoms by up to 0.02 Å, which is averaged out in the structure that is given. Before that averaging, Pu1 has 6 N (1 at 2.51, 2 at 2.52 and 3 at 2.54 Å); Pu2 has 6 N (2 at 2.51, 1 at 2.52 and 3 at 2.54 Å).", "Any gap is under 0.05 eV, as the valence and conduction bands touch or nearly do. They are at most 0.02 eV apart. DFT can miss strong correlation in the 5f bands of plutonium, so the real states at the Fermi level may be quite different.", "With spin–orbit coupling it has no gap, as the valence and conduction bands overlap by at least 0.02 eV. Spin–orbit coupling's change in the states at the Fermi level is so large that it may come from a sharp peak in the density of states, and is then unreliable."]}, "run_times": {"relaxation_and_ground_state": ["The learned potential PET-OMat, first guess at the structure, which DFT may not use (8 atoms): 17 s on 4 vCPUs (Intel Xeon).", "r²SCAN single point, 10 runs (8 atoms, spin-polarised): from 45 s (80 k-points) to 2.8 min (250 k-points, light settings) on 4 vCPUs (Intel Xeon), summing to 16 min.", "r²SCAN single point, 15 runs (spin-polarised): from 26 s (16 atoms, 128 k-points, light settings) to 6.4 min (16 atoms, 144 k-points, light settings) on 16 vCPUs, summing to 40 min.", "r²SCAN relaxation, 2 runs (spin-polarised, 9 steps): 4.4 min (8 atoms, 324 k-points) and 6.2 min (16 atoms, 162 k-points) on 16 vCPUs (Intel Xeon).", "r²SCAN relaxation (16 atoms, 144 k-points, spin-polarised, 9 steps): 27 min on 32 vCPUs (Intel Xeon).", "r²SCAN single point, with its SCF unconverged (16 atoms, 5×5×5 k-mesh, spin-polarised, light settings): 2.2 min on 16 vCPUs (Intel Xeon).", "r²SCAN relaxation, with its SCF unconverged (16 atoms, 144 k-points, spin-polarised): 2.1 min on 16 vCPUs (Intel Xeon).", "r²SCAN single point with band energies, 2 runs (16 atoms, 336 k-points, spin-polarised): 3.8 min (bands at 32 k-points) and 4.7 min (bands at 258 k-points) on 16 vCPUs (Intel Xeon).", "r²SCAN single point with density of states (16 atoms, 64 k-points, 512-point k-mesh for the density of states, spin-polarised): 59 s on 16 vCPUs (Intel Xeon).", "r²SCAN+SOC single point with density of states (16 atoms, 64 k-points, 512-point k-mesh for the density of states): 9.8 min on 16 vCPUs (Intel Xeon).", "r²SCAN+SOC single point with band energies (16 atoms, 64 k-points, bands at 14 k-points): 6.3 min on 16 vCPUs (Intel Xeon).", "Together these used 37 vCPU-hours."]}}